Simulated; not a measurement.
{"material": "amorphous SiO₂/largely crystalline HfO₂ with an oxide layer of 75% Li and 25% Dy", "family": "dipole layers between amorphous silica and largely crystalline hafnia", "design": {"dopant": "Li", "codopant": "Dy", "share": 25}, "added_cations_1e14_per_cm2": {"Dy": 1.81, "Li": 5.44}, "method": "Learned potentials made this structure. NEP89 quenched the two films, and PET-MAD relaxed them, and then, with every mass set to 25 u, melted the middle of the stack at 5000 K, held it at 3200 K for 4.5 ps, cooled it to 1400 K in 9 ps and then to 100 K, and relaxed it. r²SCAN in our DFT code at 500 eV (PAW, Γ point, dipole correction) then relaxed it for up to 12 steps, towards 0.12 eV/Å. Atoms tagged 0 stayed where the potentials put them, and those tagged 2 moved as one body. The undoped stacks' and crystalline oxides' values were calculated beforehand in our DFT code, with the same PAW files. A threshold shift is the vacuum step of a blank, which is the same stack with a layer of HfO₂, less this stack's. The learned potential is poor for open 4f shells, so it melted Y in place of Dy, and only the DFT relaxation tells the two apart. There Dy is trivalent, with its 4f electrons held in the core, so their levels are left out of the gap.", "check_against_measurements": "This method missed its check: for six elements, differences between mean shifts were 0.32 V off, where 0.25 was allowed and predicting no change gives 0.44. That supports a large change's direction, and not its size. The other quantities are unchecked. Measured with Dy alone, in other stacks: about −0.25 V from a 1 nm cap, of which an unknown share reached the interface (Van Elshocht et al., Journal of Vacuum Science and Technology B 27, 209, 2009). No measured shift was compared for Li.", "limits": "There is no silicon channel, gate metal or fixed charge, and the layer was put at the interface by hand. The potentials have no explicit long-range electrostatics. PET-MAD's energies favour large dipoles more than r²SCAN's do, so it probably exaggerates differences between layers. The slab's free faces can set its gap. The melt's height is fixed by an assumed volume for each oxide, which the added thickness mostly repeats.", "note": "This is one small glass. Its step scatters from glass to glass by 0.6 to 1.2 V, depending on the layer, so only the mean of many is a prediction. A state's shares are as our DFT code divides it among the atoms, and another division would give other shares.", "caution": "Some of these results are doubtful; see the notes after them.", "zero_of_the_shifts": "The blank only adds HfO₂ to HfO₂, which should shift nothing, yet its vacuum step lies 0.26 ± 0.05 V from that of the stack with no layer, for an unknown cause. So the zero of these shifts is unsure by about that much, and those from the blank were mostly more negative than the measured ones.", "threshold_shift_of_all_cells_V": {"mean": -0.707, "standard_error": 0.075, "cells": 128, "mean_from_the_stack_with_no_layer": -0.443}, "r2SCAN": {"vacuum_step_hafnia_less_silica_eV": 0.131, "slab_gap_eV": 4.25, "highest_filled_state_shares": {"O": 0.94, "Si": 0.01, "Hf": 0.03, "Li": 0.01, "Dy": 0.0}, "lowest_empty_state_shares": {"O": 0.66, "Si": 0.29, "Hf": 0.01, "Li": 0.03, "Dy": 0.01}, "threshold_shift_V": -0.585, "largest_force_left_eV_per_angstrom": 0.1, "dopants": {"Dy": {"effective_coordination_number": 5.2, "oxygen_bond_angstrom": 2.264, "share_of_its_oxygens_on_Si": 0.5, "share_of_its_oxygens_on_Hf": 0.8}, "Li": {"effective_coordination_number": 3.25, "oxygen_bond_angstrom": 1.946, "share_of_its_oxygens_on_Si": 0.5, "share_of_its_oxygens_on_Hf": 0.75}}, "Si_O_Si_bridges": 40, "oxygens_on_one_Si": 16, "O_O_bonds": 0}, "structure_from_the_learned_potentials": {"cell_angstrom": [10.5, 10.5, 28.0], "elements": "O O Si Si Si O O O Si O O Si O O Si O Si O Si Si O O O O O Si O Si O O O O Si O Si Si O O Si O O O O Si O O O O O O Si O O Si O O O O O O Si O Si O Si Si O O O Si Si O O O O O O O Hf O O Hf O Hf O Hf Hf O Hf O Hf Hf O O Hf O O O Hf O O O O O O Hf O O Hf O O Hf O O Hf O Hf O Hf O Hf Hf Hf O Hf O Hf O O O Hf O O O O O O O O O Hf O O Hf O Li O Li Dy O O Li O Li Li Dy Li O", "tags": "11100011100110011011101000011110000000100010011110101111001111101011100022111121112122111221121122212221122111211111211112212211121212112211111211111111111111", "positions_angstrom": [[2.09, 8.758, 12.465], [10.19, 1.177, 9.633], [0.302, 5.614, 10.834], [5.177, 0.056, 6.963], [10.236, 8.836, 7.349], [8.065, 0.122, 8.662], [9.859, 2.009, 14.964], [1.59, 0.056, 10.679], [6.21, 2.303, 11.272], [1.141, 4.42, 7.743], [4.697, 5.555, 5.783], [1.805, 3.318, 11.863], [7.735, 2.616, 11.003], [2.021, 5.082, 5.378], [1.091, 3.98, 6.176], [3.171, 3.362, 12.735], [1.827, 8.263, 13.993], [6.965, 6.523, 6.926], [9.281, 10.282, 9.672], [4.861, 4.622, 9.61], [1.083, 6.252, 9.538], [5.476, 10.496, 8.526], [8.294, 6.916, 9.348], [4.266, 1.364, 6.564], [8.49, 2.088, 6.934], [3.159, 6.142, 5.908], [2.283, 10.496, 5.593], [5.343, 9.995, 10.064], [9.854, 4.381, 10.653], [1.824, 2.606, 10.384], [5.321, 5.869, 10.588], [9.384, 10.019, 6.553], [2.674, 8.983, 6.106], [4.204, 9.258, 6.684], [2.622, 1.268, 6.576], [8.585, 3.684, 6.59], [8.774, 4.814, 7.77], [2.877, 6.382, 7.496], [1.358, 1.236, 9.616], [6.706, 0.15, 6.357], [2.934, 7.616, 5.225], [1.292, 8.655, 6.938], [2.003, 6.64, 13.942], [8.154, 0.487, 7.084], [1.854, 2.555, 5.998], [8.769, 9.284, 10.883], [3.252, 4.755, 9.432], [5.435, 9.413, 18.012], [5.243, 3.215, 10.26], [9.471, 7.399, 7.156], [6.076, 3.195, 16.692], [7.084, 4.106, 5.999], [6.026, 8.521, 10.298], [0.766, 2.67, 14.479], [5.891, 0.706, 10.967], [4.975, 7.341, 12.65], [10.009, 3.853, 5.744], [5.543, 4.683, 8.146], [1.564, 4.981, 11.754], [10.032, 6.941, 11.427], [8.669, 7.613, 10.812], [4.819, 2.788, 15.737], [2.746, 9.994, 11.64], [2.164, 1.002, 8.136], [5.894, 7.248, 11.32], [2.068, 5.464, 8.559], [0.651, 2.604, 12.782], [3.85, 9.583, 10.541], [4.272, 0.328, 16.185], [8.352, 6.4, 7.789], [6.032, 5.204, 6.673], [10.206, 9.215, 8.93], [9.406, 3.4, 21.131], [1.9, 10.261, 20.512], [1.821, 1.827, 18.957], [7.717, 6.978, 17.438], [7.728, 4.556, 19.113], [2.099, 1.836, 14.986], [3.343, 8.661, 20.96], [9.902, 3.447, 17.306], [6.81, 2.014, 20.179], [6.268, 7.574, 18.772], [9.985, 8.745, 22.775], [5.964, 3.881, 19.926], [1.931, 1.666, 22.437], [3.112, 1.624, 20.774], [6.257, 10.336, 15.944], [5.068, 5.777, 19.96], [3.312, 1.63, 17.35], [4.16, 3.443, 20.927], [8.718, 1.482, 20.926], [0.583, 10.497, 18.782], [0.092, 8.587, 18.471], [6.842, 4.817, 21.671], [5.967, 0.02, 19.846], [0.108, 6.158, 16.97], [9.797, 7.095, 20.89], [7.244, 7.808, 22.702], [5.968, 6.681, 21.75], [3.044, 8.202, 18.987], [9.911, 10.236, 20.636], [1.536, 3.617, 20.637], [2.012, 8.712, 22.591], [7.134, 4.359, 16.309], [6.922, 1.815, 16.951], [0.657, 6.987, 22.35], [1.754, 6.876, 20.652], [2.465, 3.55, 17.111], [3.677, 5.283, 16.96], [2.497, 5.232, 18.88], [1.924, 5.092, 22.66], [4.335, 1.767, 13.913], [8.228, 10.168, 16.227], [5.828, 0.397, 14.14], [9.102, 1.556, 16.794], [5.602, 8.499, 15.496], [8.751, 5.304, 20.892], [5.038, 6.754, 17.359], [1.028, 3.718, 18.578], [5.672, 2.668, 12.763], [1.259, 7.005, 18.578], [3.054, 5.237, 20.951], [0.543, 3.449, 22.331], [2.499, 6.949, 16.842], [8.414, 8.604, 21.297], [9.927, 1.484, 22.619], [3.702, 8.76, 16.967], [10.225, 5.293, 19.187], [4.471, 5.454, 15.099], [7.41, 10.398, 21.295], [0.153, 6.162, 15.01], [9.947, 5.275, 22.672], [0.133, 0.329, 16.83], [5.428, 8.452, 20.513], [7.471, 6.907, 20.32], [7.579, 9.174, 19.207], [3.973, 6.828, 22.012], [4.339, 0.085, 21.198], [0.305, 8.306, 14.586], [9.453, 1.391, 18.919], [8.799, 5.201, 17.466], [4.44, 1.377, 18.984], [5.2, 3.855, 17.949], [0.719, 10.334, 22.225], [8.723, 6.027, 15.124], [9.317, 2.997, 11.871], [2.402, 10.257, 17.575], [9.719, 9.691, 15.226], [6.519, 6.506, 15.498], [7.458, 7.104, 11.788], [2.848, 8.997, 15.0], [8.742, 8.751, 17.747], [3.371, 0.488, 12.72], [8.557, 3.616, 9.699], [4.76, 9.073, 13.836], [3.635, 5.55, 13.089], [1.693, 0.046, 15.7], [0.791, 4.283, 14.752]]}, "structure_after_r2SCAN": {"cell_angstrom": [10.5, 10.5, 28.0], "elements": "O O Si Si Si O O O Si O O Si O O Si O Si O Si Si O O O O O Si O Si O O O O Si O Si Si O O Si O O O O Si O O O O O O Si O O Si O O O O O O Si O Si O Si Si O O O Si Si O O O O O O O Hf O O Hf O Hf O Hf Hf O Hf O Hf Hf O O Hf O O O Hf O O O O O O Hf O O Hf O O Hf O O Hf O Hf O Hf O Hf Hf Hf O Hf O Hf O O O Hf O O O O O O O O O Hf O O Hf O Li O Li Dy O O Li O Li Li Dy Li O", "tags": "11100011100110011011101000011110000000100010011110101111001111101011100022111121112122111221121122212221122111211111211112212211121212112211111211111111111111", "positions_angstrom": [[2.02, 8.695, 12.263], [10.158, 1.204, 9.57], [0.248, 5.619, 10.784], [5.177, 0.056, 6.963], [10.236, 8.836, 7.349], [8.065, 0.122, 8.662], [9.713, 2.112, 14.722], [1.528, 0.103, 10.636], [6.172, 2.276, 11.246], [1.141, 4.42, 7.743], [4.697, 5.555, 5.783], [1.763, 3.32, 11.749], [7.702, 2.552, 10.955], [2.021, 5.082, 5.378], [1.091, 3.98, 6.176], [3.129, 3.344, 12.608], [1.728, 8.267, 13.808], [6.965, 6.523, 6.926], [9.281, 10.292, 9.664], [4.86, 4.602, 9.604], [1.042, 6.257, 9.494], [5.476, 10.496, 8.526], [8.279, 6.93, 9.339], [4.266, 1.364, 6.564], [8.49, 2.088, 6.934], [3.159, 6.142, 5.908], [2.283, 10.496, 5.593], [5.301, 9.979, 10.044], [9.765, 4.412, 10.62], [1.795, 2.656, 10.254], [5.344, 5.831, 10.59], [9.384, 10.019, 6.553], [2.674, 8.983, 6.106], [4.204, 9.258, 6.684], [2.622, 1.268, 6.576], [8.585, 3.684, 6.59], [8.774, 4.814, 7.77], [2.877, 6.382, 7.496], [1.318, 1.267, 9.564], [6.706, 0.15, 6.357], [2.934, 7.616, 5.225], [1.292, 8.655, 6.938], [1.941, 6.655, 13.79], [8.154, 0.487, 7.084], [1.854, 2.555, 5.998], [8.758, 9.297, 10.868], [3.254, 4.786, 9.445], [5.316, 9.56, 17.733], [5.222, 3.17, 10.195], [9.471, 7.399, 7.156], [5.949, 3.308, 16.475], [7.084, 4.106, 5.999], [5.986, 8.505, 10.267], [0.657, 2.716, 14.296], [5.816, 0.68, 10.968], [4.963, 7.346, 12.608], [10.009, 3.853, 5.744], [5.543, 4.683, 8.146], [1.513, 4.976, 11.668], [10.016, 6.948, 11.414], [8.66, 7.63, 10.802], [4.678, 2.906, 15.542], [2.694, 9.966, 11.524], [2.164, 1.002, 8.136], [5.889, 7.238, 11.293], [2.068, 5.464, 8.559], [0.598, 2.572, 12.606], [3.779, 9.564, 10.402], [4.149, 0.488, 15.837], [8.352, 6.4, 7.789], [6.032, 5.204, 6.673], [10.206, 9.215, 8.93], [9.3, 3.537, 20.854], [1.794, 10.398, 20.235], [1.697, 1.959, 18.676], [7.609, 7.106, 17.165], [7.611, 4.692, 18.843], [1.976, 1.893, 14.844], [3.237, 8.798, 20.684], [9.771, 3.552, 17.042], [6.708, 2.148, 19.901], [6.163, 7.7, 18.504], [9.879, 8.881, 22.498], [5.866, 4.011, 19.686], [1.825, 1.803, 22.16], [3.006, 1.761, 20.497], [6.161, 10.402, 15.758], [4.962, 5.915, 19.687], [3.18, 1.764, 17.066], [4.054, 3.58, 20.65], [8.611, 1.618, 20.649], [0.485, 10.613, 18.509], [-0.015, 8.705, 18.182], [6.735, 4.954, 21.394], [5.855, 0.156, 19.577], [0.037, 6.199, 16.696], [9.691, 7.231, 20.613], [7.137, 7.944, 22.425], [5.862, 6.818, 21.473], [2.934, 8.332, 18.722], [9.805, 10.373, 20.359], [1.43, 3.753, 20.36], [1.906, 8.849, 22.314], [6.993, 4.471, 16.074], [6.797, 1.922, 16.713], [0.551, 7.124, 22.074], [1.648, 7.013, 20.375], [2.332, 3.684, 16.847], [3.564, 5.404, 16.756], [2.383, 5.361, 18.616], [1.817, 5.228, 22.383], [4.254, 1.75, 13.812], [8.122, 10.24, 16.024], [5.801, 0.437, 13.933], [8.97, 1.651, 16.554], [5.461, 8.591, 15.29], [8.644, 5.441, 20.615], [4.93, 6.867, 17.112], [0.896, 3.842, 18.305], [5.624, 2.711, 12.703], [1.131, 7.115, 18.315], [2.948, 5.374, 20.674], [0.437, 3.586, 22.054], [2.396, 7.068, 16.6], [8.307, 8.741, 21.02], [9.821, 1.621, 22.342], [3.583, 8.854, 16.718], [10.105, 5.426, 18.922], [4.39, 5.511, 14.903], [7.304, 10.534, 21.018], [0.019, 6.198, 14.747], [9.841, 5.412, 22.395], [0.014, 0.425, 16.556], [5.321, 8.589, 20.236], [7.364, 7.048, 20.045], [7.464, 9.313, 18.928], [3.867, 6.964, 21.735], [4.232, 0.222, 20.922], [0.187, 8.323, 14.341], [9.355, 1.52, 18.644], [8.67, 5.307, 17.187], [4.318, 1.501, 18.704], [5.079, 3.973, 17.725], [0.613, 10.471, 21.948], [8.6, 6.063, 14.903], [9.233, 3.015, 11.884], [2.305, 10.383, 17.304], [9.679, 9.705, 15.174], [6.379, 6.6, 15.238], [7.448, 7.122, 11.773], [2.711, 9.074, 14.784], [8.612, 8.854, 17.501], [3.328, 0.42, 12.625], [8.527, 3.559, 9.673], [4.68, 9.169, 13.649], [3.569, 5.559, 12.938], [1.595, 0.119, 15.465], [0.686, 4.332, 14.488]]}, "notes_on_the_results": {"known_limit": "Where our DFT code holds a lanthanide's 4f shell in the core, it uses pslibrary's PAW files with an added f projector. That projector was set by agreement with VASP, so a repeat in VASP isn't wholly independent. "}, "run_times": ["melt and quench of 2 cells with the learned potential PET-MAD, 64 runs (158 atoms): 2,567 to 4,824 s each on 4 vCPUs (AMD EPYC, Intel Xeon).", "r²SCAN relaxation in our DFT code, 128 runs (158 atoms): 110 to 700 s each on 16 vCPUs (AMD EPYC, Intel Xeon).", "HSE06 single point in our DFT code, 4 runs (158 atoms): 462 to 659 s each on 16 vCPUs (AMD EPYC)."]}